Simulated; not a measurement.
{"formula": "YNi4As2", "space_group": "P4_2/mnm", "property": "optical response and colour of a metal", "method": {"name": "r²SCAN", "program": "dft", "known_error": "In our tests on 21 metals, its reflectance near 633 nm missed the measured one by 4 percentage points in the median, but by 19 to 28 in copper, TiN and AuAl₂, and in an earlier test by 38 in VN."}, "notes": ["The spectrum is that of independent particles, without local fields or spin–orbit coupling. The free electrons' damping isn't calculated, but taken as 0.1 eV. The transitions between bands are smeared by 0.1 eV, and their lifetimes, which would smooth peaks and dips, are left out.", "A reflectance is a flat surface's at normal incidence, and the colour is that of its mirror reflection in daylight. They and ε are means over polarisations. The film is free-standing and has that mean ε, and the sunlight is AM1.5G. The sphere is far smaller than the wavelength, and a value for a range is a mean over photon energy.", "The lowest plasmon is taken as the first energy at which ε₁ rises through zero with an ε₂ under 2, or under 5 if that zero is sharp. The strongest peak of energy loss can lie far higher. Over 8 eV ε₁ often grazes zero, so the plasmon can be many eV wide, and another zero could have counted. Its energy hasn't been tested against measurement."], "values": {"unscreened_plasma_energy_of_free_electrons_eV": 2.92, "least_unscreened_plasma_energy_over_polarisations_eV": 2.55, "polarisation_of_plasmon_and_onset": "along c", "lowest_plasmon_eV": 18.66, "interband_onset_eV": null, "reflectance_percent": {"450 nm": 43, "550 nm": 47, "633 nm": 53, "650 nm": 53}, "permittivity_at_633_nm": {"ε1": -2.3, "ε2": 15}, "interband_ε2": {"0.5 eV": 95, "0.75 eV": 54, "1 eV": 27, "1.25 eV": 24, "1.5 eV": 19, "2 eV": 14, "3 eV": 9.6, "5 eV": 9.3}, "plasmonic_quality_−ε1/ε2_at_633_nm": 0.16, "colour_CIELAB": {"L*": 74, "a*": 3, "b*": 5, "C*": 6}, "sunlight_absorbed_by_an_opaque_piece_percent": 44, "daylight_through_a_10_nm_film_percent": 34, "width_of_hyperbolic_range_eV": 0.0, "absorption_of_a_small_sphere_in_water_um2_per_um3": {"400 to 700 nm": 21, "700 to 1350 nm": 6.7}, "mean_interband_ε2_from_800_to_2500_nm": 39}, "structure": {"cell": {"a": 7.217, "c": 3.729}, "sites": [["Y", "2a", 0, 0, 0], ["Ni", "8i", 0.1539, 0.5872, 0], ["As", "4f", 0.2812, 0.2812, 0]], "relaxed_in": "r²SCAN", "starting_structure": "a calculated one from the Materials Project"}, "ground_state": {"method": "r²SCAN", "program": "dft", "energy_above_hull_meV_per_atom": 9, "magnetic_order": "none"}, "notes_on_the_results": {"notes": ["The free electrons' plasma energy is 2.92 eV (2.5 across c and 3.6 along c). The plasmon is given for light polarised along c, where the crystal conducts best. That polarisation's ε₁ first rises through zero at 2.27 eV, but with an ε₂ of 9.1 that is too damped to count as a plasmon. The lowest zero that is sharp, or has little loss, is the plasmon at 18.66 eV.", "Up to 8 eV, the mean ε₂ of the transitions between bands has a local peak of 9.3 at 5.0 eV. For light polarised along c, the ε₂ of the transitions between bands is already over 1 at 0.3 eV, the lowest energy that is looked at, so no onset is given. A clear window, in which it stays under 1 just above the plasmon, is looked for only where the plasmon lies under 5 eV.", "At 633 nm, depending on the polarisation, it reflects 51% across c and 57% along c, a contrast of 6 points.", "Between 0.5 and 5 eV, a small sphere of it in water absorbs with its most prominent peak at 3.75 eV, where its cross-section for each volume is 40 μm² per μm³ and ε is 0.57 + 7.3i for the polarisation that absorbs most. The sphere's plasmon needs ε₁ near −3.5 and a small ε₂.", "From 2.28 eV to 2.99 eV, ε₁ is negative for one polarisation and positive for another, and that is the widest of several such stretches. But to count as hyperbolic it has to be larger in size than ε₂ in both, and no such range is 0.05 eV wide. Within that stretch it comes nearest at 2.33 eV, where ε is −1.2 + 13i across c and 0.83 + 9.0i along c."]}, "run_times": {"this_property": ["r²SCAN single point with independent-particle optics (14 atoms, 300 k-points, 111 empty bands): 25 min on 4 vCPUs (AMD EPYC)."]}}